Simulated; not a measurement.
{"formula": "Cs2Sr2BiSb", "space_group": "P4mm", "property": "Mössbauer parameters", "of": {"nucleus": "121Sb"}, "method": {"name": "r²SCAN+rVV10", "program": "dft", "known_error": "In our tests its isomer shifts missed 16 measured ones by 0.5 mm/s on average, and its quadrupole couplings missed 83 measured ones of various elements, three of them Sb's, by 10% in the median."}, "notes": ["The parameters are for atoms at rest. Velocities are for the γ ray of 37.13 keV. The coupling is eQVzz, for the ground level's tabulated quadrupole moment Q of −543 mb (Stone, IAEA, INDC(NDS)-0833, 2021).", "The isomer shift is against InSb, from the density at the nucleus by a straight line that is fitted to the measured shifts of 16 sites. In our tests that line put InSb itself at +0.47 mm/s, and not at zero. How well it ranks similar crystals hasn't been tested.", "Spin–orbit coupling is left out, which can move the gradients at and beside Bi and Sb. In our tests it moved some heavy elements' by next to nothing, and Bi's in Bi₂Se₃ by over half.", "The remaining notes are on the crystal's structure and ground state.", "Without spin–orbit coupling, the gap in r²SCAN+rVV10 of a compound of Pb, Bi or Po can be far wider than the real one, as it is in PbTe and Bi₂Te₃.", "With spin–orbit coupling a gap in r²SCAN+rVV10 is usually too narrow, so it needn't be nearer the real one than the gap without."], "structure": {"cell": {"a": 5.705, "c": 8.874}, "sites": [["Cs", "1a", 0, 0, 0], ["Cs", "1b", 0.5, 0.5, 0.2612], ["Sr", "2c", 0.5, 0, 0.6353], ["Bi", "1a", 0, 0, 0.4329], ["Sb", "1b", 0.5, 0.5, 0.8273]], "relaxed_in": "r²SCAN+rVV10", "starting_structure": "a calculated one from the Open Quantum Materials Database"}, "values": {"sites": {"Sb": {"isomer_shift_mm_per_s": 1.16, "quadrupole_coupling_mm_per_s": -1.44, "Vzz_1e21_V_per_m2": 3.28, "asymmetry": 0, "Vzz_axis": "along c"}}}, "ground_state": {"method": "r²SCAN+rVV10", "program": "dft", "energy_above_hull_meV_per_atom": 0, "magnetic_order": "none"}, "notes_on_the_results": {"notes": ["By Löwdin's projections, Sb's valence shell holds 1.54 s and 4.09 p electrons, of which the p orbital along the axis of Vzz holds 1.33 electrons, and the two across it 1.38 each on average. These counts move charge from anions to cations, so they compare only between sites with like neighbours, and to about 0.03 electron. In our tests an imbalance of under 0.2 electron followed the gradient poorly. In a few test crystals an s electron was worth about −19 mm/s of shift, and a p electron +1."]}, "run_times": {"this_property": ["r²SCAN+rVV10 single point with electric field gradients (6 atoms, 150 k-points): 23 s on 4 vCPUs (Intel Xeon).", "r²SCAN+rVV10 single point (6 atoms, 150 k-points): 29 s on 4 vCPUs (Intel Xeon).", "Together these used 3.5 vCPU-minutes."]}}